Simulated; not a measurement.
{"formula": "Ca3Zn2In", "space_group": "Cmmm", "property": "electric field gradients and quadrupole couplings", "method": {"name": "r²SCAN", "program": "dft", "known_error": "In our tests on 74 crystals, 83 quadrupole couplings of various elements lay typically 10% from the measured ones, and within 25% four times in five, though small ones can be far off."}, "notes": ["The gradients are for atoms at rest. Vzz is the tensor's principal value of largest size. A coupling is the size of eQVzz/h, for the isotope's tabulated quadrupole moment Q (Stone, IAEA, INDC(NDS)-0833, 2021). A site's number counts its element's sites in the structure's order.", "Spin–orbit coupling is left out, which can move the gradients at and beside In. In our tests it moved some heavy elements' by next to nothing, and Bi's in Bi₂Se₃ by over half."], "caution": "Some of these results are doubtful; see the notes after them.", "values": {"sites": {"Ca1": {"Vzz_1e21_V_per_m2": 0.63, "asymmetry": 0.13, "isotope": "43Ca", "quadrupole_coupling_size_MHz": 0.623, "highest_NQR_line_MHz": 0.133}, "Ca2": {"Vzz_1e21_V_per_m2": -0.43, "asymmetry": 0.49, "isotope": "43Ca", "quadrupole_coupling_size_MHz": 0.424, "highest_NQR_line_MHz": 0.088}, "Zn": {"Vzz_1e21_V_per_m2": -0.95, "asymmetry": 0.04, "isotope": "67Zn", "quadrupole_coupling_size_MHz": 2.79, "highest_NQR_line_MHz": 0.837}, "In": {"Vzz_1e21_V_per_m2": 3.71, "asymmetry": 0.18, "Vzz_axis": "along c", "isotope": "115In", "quadrupole_coupling_size_MHz": 69.3, "highest_NQR_line_MHz": 11.5}}}, "structure": {"cell": {"a": 5.264, "b": 15.77, "c": 3.726}, "sites": [["Ca", "2a", 0, 0, 0], ["Ca", "4i", 0, 0.3276, 0], ["Zn", "4j", 0, 0.1626, 0.5], ["In", "2c", 0.5, 0, 0.5]], "relaxed_in": "r²SCAN", "starting_structure": "a calculated one from the Alexandria database"}, "ground_state": {"method": "r²SCAN", "program": "dft", "energy_above_hull_meV_per_atom": 45, "magnetic_order": "none"}, "notes_on_the_results": {"notes": ["At In, a coarser mesh of k-points changes the gradient by 9%.", "By Löwdin's projections, In's p orbital along the axis of Vzz holds 0.77 electrons, and the two across it 1.01 each on average. These counts move charge from anions to cations, so they compare only between sites with like neighbours, and to about 0.03 electron. In our tests such counts followed large changes of a gradient, but not always those of about 10%.", "At Ca1, Ca2 and Zn, a coarser mesh of k-points may change the gradient by up to a quarter, or by 0.04 × 10²¹ V/m² where it is small."]}, "run_times": {"this_property": ["r²SCAN single point with electric field gradients (6 atoms, 2,688 k-points): 15 s on 16 vCPUs (AMD EPYC).", "r²SCAN single point with electric field gradients (6 atoms, 1,188 k-points): 23 s on 4 vCPUs (AMD EPYC).", "r²SCAN single point (6 atoms, 560 k-points): 22 s on 4 vCPUs (AMD EPYC).", "Together these used 7.0 vCPU-minutes."]}}